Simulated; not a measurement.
{"formula": "Na4Ga2S5", "space_group": "P2_1/c", "property": "band gap", "method": {"name": "HSE06, without phonons or spin–orbit coupling, but for the values that name the coupling", "program": "dft", "known_error": "In our tests on 150 semiconductors to which it gave 1 to 4 eV, HSE06 missed the measured gap by 0.3 eV on average, and was up to about 1 eV too narrow in ionic ones."}, "structure": {"cell": {"a": 7.966, "b": 6.113, "c": 19.849, "beta": 91.26}, "sites": [["Na", "4e", 0.077, 0.2442, 0.0435], ["Na", "4e", 0.1109, 0.5025, 0.2006], ["Na", "4e", 0.3464, 0.5226, 0.7832], ["Na", "4e", 0.4027, 0.5397, 0.6024], ["Ga", "4e", 0.1661, 0.0672, 0.8658], ["Ga", "4e", 0.3456, 0.5864, 0.9636], ["S", "4e", 0.0914, 0.0227, 0.1728], ["S", "4e", 0.1346, 0.0702, 0.4024], ["S", "4e", 0.2576, 0.5635, 0.4706], ["S", "4e", 0.3684, 0.014, 0.7928], ["S", "4e", 0.3892, 0.0242, 0.5745]], "relaxed_in": "r²SCAN", "starting_structure": "a calculated one from the Materials Project"}, "values": {"band_gap_eV": 3.68, "gap_type": "direct", "valence_top_at": "Γ", "conduction_bottom_at": "Γ", "least_direct_gap_eV": 3.68, "band_gap_with_spin_orbit_eV": 3.67}, "ground_state": {"method": "r²SCAN", "program": "dft", "energy_above_hull_meV_per_atom": 0, "band_gap_eV": 3.21, "magnetic_order": "none"}, "notes_on_the_results": {"notes": ["The gap with spin–orbit coupling is HSE06's, less the 0.01 eV that the coupling takes from the gap in r²SCAN on this structure."]}, "run_times": {"this_property": ["HSE06 single point with band energies (44 atoms, 9 k-points, bands at 7 k-points): 50 s on 32 vCPUs (AMD EPYC).", "r²SCAN+SOC single point with band energies (44 atoms, 12 k-points, with a search for the band edges over many further k-points): 40 s on 16 vCPUs (AMD EPYC).", "Together these used 37 vCPU-minutes.", "Of these, the runs added for a study of the band edges with spin–orbit coupling (methods run: r²SCAN+SOC) used 11 vCPU-minutes.", "A calculation may also rest on runs that weren't added for it."]}}